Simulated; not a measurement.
{"formula": "PbAcO2Cl", "space_group": "I4mm", "property": "effective masses", "method": {"name": "r²SCAN+rVV10 without spin–orbit coupling or phonons, as the bare bands' conductivity masses, averaged over each edge's carriers at 300 K", "program": "The DFT code and BoltzTraP2 26.3.1", "known_error": "Without spin–orbit coupling, masses in compounds of Tl, Pb, Bi, Po or At can be far off, and in our tests on two lead chalcogenides were about four times the measured ones or more."}, "notes": ["A carrier's mass is the harmonic mean over directions.", "The distance to the next band is the least at one k-point, among the states within 0.1 eV of the edge.", "Spin–orbit coupling on its heavy atoms can change the masses markedly.", "Coordinates of k are in the reciprocal axes of the conventional cell.", "The remaining notes are on the crystal's structure and ground state.", "The gap in r²SCAN+rVV10 is typically 20 to 30% too narrow, by our tests.", "With spin–orbit coupling a gap in r²SCAN+rVV10 is usually too narrow, so it needn't be nearer the real one than the gap without."], "structure": {"cell": {"a": 4.123, "c": 12.619}, "sites": [["Pb", "2a", 0, 0, 0], ["Ac", "2a", 0, 0, 0.3084], ["O", "4b", 0, 0.5, 0.4085], ["Cl", "2a", 0, 0, 0.6846]], "relaxed_in": "r²SCAN+rVV10", "starting_structure": "a calculated one from the Alexandria database"}, "values": {"electron_mass_mₑ": 0.48, "electron_masses_by_direction_mₑ": {"in the ab plane": 0.34, "along c": 3.1}, "electron_density_of_states_mass_mₑ": 0.73, "effective_density_of_conduction_states_at_300_K_per_cm3": 1.6e+19, "conduction_bottom_at": "zone-boundary point k = (0, 0, 1)", "distance_to_the_next_conduction_band_eV": 1.75, "hole_mass_mₑ": 1.6, "hole_masses_by_direction_mₑ": {"in the ab plane": 1.5, "along c": 1.9}, "hole_density_of_states_mass_mₑ": 4.1, "effective_density_of_valence_states_at_300_K_per_cm3": 2.1e+20, "valence_top_at": "near k = (0.37, 0, 0)", "distance_to_the_next_valence_band_eV": 0.85}, "ground_state": {"method": "r²SCAN+rVV10", "program": "dft", "energy_above_hull_meV_per_atom": 53, "magnetic_order": "none"}, "run_times": {"this_property": ["r²SCAN+rVV10 single point with band energies, 5 runs (5 atoms, 100 k-points): from 16 s (bands at 84 k-points) to 56 s (bands at 251 k-points) on 4 vCPUs (Intel Xeon), summing to 2.8 min.", "r²SCAN+rVV10 single point with band energies, 2 runs (5 atoms, 100 k-points, bands at 320 k-points): 21 to 27 s each on 16 vCPUs (Intel Xeon).", "BoltzTraP2, band interpolation and Boltzmann transport (5 atoms, 2 bands, 609 irreducible k-points): 32 s on 4 vCPUs (AMD EPYC).", "Together these used 26 vCPU-minutes."]}}